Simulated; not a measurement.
{"formula": "Na4CdU3N8", "space_group": "R-3m", "property": "Bader charges", "method": {"name": "r²SCAN, with Bader's analysis of the density", "program": "our DFT code", "known_error": "In our tests on over 100 crystals, our DFT code's and VASP's mean charges of an element differed by 0.01 e in the median, and by about 0.3 e at most, in perchlorates, where our DFT code's match a calculation with all the electrons."}, "notes": ["A Bader charge is not an oxidation state: in a salt it's usually smaller, and in an alloy it also counts how the atoms share the space.", "Our own script averages the atoms' charges, and gives any maximum of the density on a bond between two like atoms of a non-metal or metalloid to those atoms.", "The values leave out spin–orbit coupling.", "The remaining notes are on the crystal's structure and ground state.", "One of its competing phases is an azide, and r²SCAN makes azides too stable beside N₂. So an azide can seem stable though the real one would release energy by giving off N₂.", "In our tests against measurement, r²SCAN bound U₂N₃ too strongly, by 0.12 to 0.15 eV per atom, though it had UN's formation energy right.", "With spin–orbit coupling a gap in r²SCAN is usually too narrow, so it needn't be nearer the real one than the gap without."], "structure": {"cell": {"a": 6.901, "c": 16.82}, "sites": [["Na", "3a", 0, 0, 0], ["Na", "9e", 0.5, 0, 0], ["Cd", "3b", 0, 0, 0.5], ["U", "9d", 0.5, 0, 0.5], ["N", "6c", 0, 0, 0.23], ["N", "18h", 0.1482, 0.8518, 0.1037]], "relaxed_in": "r²SCAN", "starting_structure": "a calculated one from the Alexandria database"}, "values": {"mean_charges_e": {"Na": 0.85, "Cd": 1.06, "U": 2.48, "N": -1.48}, "mean_basin_volumes_Å3": {"Na": 8.9, "Cd": 16.6, "U": 15.6, "N": 16.5}}, "ground_state": {"method": "r²SCAN", "program": "our DFT code", "energy_above_hull_meV_per_atom": 27, "magnetic_order": "none"}, "notes_on_the_results": {"notes": ["The remaining notes are on the crystal's structure and ground state.", "At its size, the gap in r²SCAN is typically 20 to 40% too narrow, by our tests, and can be under half the real one."]}, "run_times": {"this_property": ["Our DFT code, r²SCAN single point with Bader charges (16 atoms, 6×6×6 k-mesh): 57 s on 4 vCPUs (Intel Xeon)."]}}